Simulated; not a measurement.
{"formula": "C19H15NO5", "space_group": "P-1", "property": "spin–orbit splittings at the band edges", "method": {"name": "r²SCAN with spin–orbit coupling", "program": "dft", "known_error": "In our tests on 11 semiconductors with no atom heavier than tellurium, r²SCAN's split-off energies were typically 5% under the measured ones (in Carrier and Wei, arXiv:cond-mat/0403409), while its gaps are usually too narrow, and its spin splittings have had only one test against measurement (Sakano et al., arXiv:1205.3005)."}, "notes": ["The bands, and so the gap, were made self-consistent with spin–orbit coupling, with no atom moved.", "The crystal has an inversion, which with time reversal keeps every level twofold, so no band's spins are split.", "Coordinates of k are in the reciprocal axes of the conventional cell.", "The remaining notes are on the crystal's structure and ground state.", "In a crystal of molecules, the gap in r²SCAN+rVV10 was typically 35 to 45% narrower than by G₀W₀ in our tests."], "structure": {"cell": {"a": 8.243, "b": 8.977, "c": 10.557, "alpha": 99.52, "beta": 92.35, "gamma": 102.02}, "sites": [["C", "2i", -0.0038, 0.391, 0.1449], ["C", "2i", 0.0544, 0.0785, 0.7069], ["C", "2i", 0.0686, 0.0532, 0.833], ["C", "2i", 0.1672, 0.1968, 0.6674], ["C", "2i", 0.1939, 0.1466, 0.9206], ["C", "2i", 0.2044, 0.7141, 0.5062], ["C", "2i", 0.2132, 0.5611, 0.4718], ["C", "2i", 0.2816, 0.5867, 0.8445], ["C", "2i", 0.2935, 0.2873, 0.7558], ["C", "2i", 0.3086, 0.2643, 0.8822], ["C", "2i", 0.3213, 0.8283, 0.4638], ["C", "2i", 0.3364, 0.909, 0.1305], ["C", "2i", 0.3334, 0.3537, 0.3526], ["C", "2i", 0.3372, 0.5186, 0.3959], ["C", "2i", 0.4158, 0.5574, 0.7558], ["C", "2i", 0.4484, 0.7904, 0.3924], ["C", "2i", 0.458, 0.635, 0.3587], ["C", "2i", 0.4646, 0.322, 0.2717], ["C", "2i", 0.48, 0.164, 0.2159], ["H", "2i", 0.0192, 0.0407, 0.1385], ["H", "2i", 0.0453, 0.9951, 0.3594], ["H", "2i", 0.0529, 0.6958, 0.9401], ["H", "2i", 0.0632, 0.4971, 0.1166], ["H", "2i", 0.0757, 0.3476, 0.2078], ["H", "2i", 0.1082, 0.7458, 0.5654], ["H", "2i", 0.1246, 0.4691, 0.502], ["H", "2i", 0.1607, 0.2185, 0.5694], ["H", "2i", 0.2058, 0.1271, 1.0187], ["H", "2i", 0.2309, 0.8306, 0.159], ["H", "2i", 0.312, 0.9484, 0.4855], ["H", "2i", 0.3229, 0.9126, 0.028], ["H", "2i", 0.4099, 0.3355, 0.9482], ["H", "2i", 0.4518, 0.8747, 0.1516], ["H", "2i", 0.4619, 0.1204, 0.6398], ["O", "2i", 0.1383, 0.5761, 0.7791], ["O", "2i", 0.2232, 0.2527, 0.3835], ["O", "2i", 0.3068, 0.6091, 0.9605], ["O", "2i", 0.336, 0.0599, 0.2035], ["O", "2i", 0.3901, 0.8669, 0.8193], ["N", "2i", 0.416, 0.4068, 0.7148]], "relaxed_in": "r²SCAN+rVV10", "starting_structure": "a measured one from the Crystallography Open Database"}, "values": {"r²SCAN_gap_without_the_coupling_eV": 3.28, "r²SCAN_gap_with_the_coupling_eV": 3.28, "valence_top_at": "zone-boundary point k = (0.5, 0, −0.5)", "conduction_bottom_at": "near k = (0.33, 0.17, −0.5)", "valence_spin_splitting_meV": 0, "valence_spin_splitting_coefficient_α_eV_Å": 0, "conduction_spin_splitting_meV": 0, "conduction_spin_splitting_coefficient_α_eV_Å": 0}, "ground_state": {"method": "r²SCAN+rVV10", "program": "dft", "energy_above_hull_meV_per_atom": 233, "magnetic_order": "none"}, "notes_on_the_results": {"notes": ["Without the coupling, neither edge is a threefold level that lies clear of the other bands, so no split-off energy is given.", "The remaining notes are on the crystal's structure and ground state.", "Its volume ends 6% smaller than in the measured structure from which it began. The calculation leaves out thermal and zero-point expansion."]}, "run_times": {"this_property": ["r²SCAN single point, 2 runs (80 atoms): 11 s (12 k-points) and 50 s (64 k-points) on 16 vCPUs (Intel Xeon).", "r²SCAN single point with band energies, 3 runs (80 atoms, 12 k-points): from 16 s (bands at 15 k-points) to 64 s (bands at 95 k-points) on 16 vCPUs (Intel Xeon), summing to 2.1 min.", "r²SCAN+SOC single point with band energies (80 atoms, 12 k-points, with a search for the band edges over many further k-points): 2.2 min on 16 vCPUs (Intel Xeon).", "Together these used 86 vCPU-minutes."]}}